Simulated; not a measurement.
{"formula": "VBrCl2", "space_group": "P-1", "property": "magnetic ground state among collinear orders", "method": {"name": "r²SCAN+U+rVV10 (U = 1 eV on V)", "program": "dft", "known_error": "On oxides and halides with a U in our tests, it told rightly whether a magnet has a net moment or is an antiferromagnet in 158 of 184, missed measured ordered moments by 0.3 μB on average, and gave an order to 10 of 11 that really have none. Its competing phases and elements may have used any of our builds. Put on one zero, their energies agreed within 0.13 meV per atom in nine of ten, but about one magnetic run in fifty ended in another state."}, "notes": ["The moments are spins alone, and a site's is that within a sphere whose radius is about 0.4 of its atom's shortest bond.", "A label such as V1 counts that element's sites, in the structure's order.", "In our tests on five chlorides and bromides, the gap in r²SCAN with a U was up to 1.5 eV too narrow.", "With a U, an order of the d orbitals can distort a crystal far more than it really does."], "caution": "Some of these results are doubtful; see the notes after them.", "values": {"magnetic_order": "antiferromagnetic", "kind_of_order_is_decided_in_this_method": true, "net_moment_μB_per_formula_unit": 0.0, "site_moments_μB": {"V1": [1.72, -1.72], "V2": [1.69, -1.69]}, "list_of_orders": [{"order": "the ground state's order (spins opposed in all of the V–V pairs at 3.01 Å, none at 6.02 Å and half at 6.22 Å)", "energy_meV_per_magnetic_atom": -29}, {"order": "spins opposed in half of the V–V pairs at 3.01 Å, half at 6.02 Å and half at 6.22 Å", "energy_meV_per_magnetic_atom": -8.9}, {"order": "spins opposed in none of the V–V pairs at 3.01 Å, none at 6.02 Å and half at 6.22 Å", "energy_meV_per_magnetic_atom": -0.3}, {"order": "parallel spins", "energy_meV_per_magnetic_atom": 0}]}, "structure": {"cell": {"a": 6, "b": 6.212, "c": 6.215, "alpha": 61.7, "beta": 89.79, "gamma": 88.79}, "sites": [["V", "1a", 0, 0, 0], ["V", "1d", 0.5, 0, 0], ["Br", "2i", 0.2459, 0.6787, 0.321], ["Cl", "2i", 0.2442, 0.2927, 0.0109], ["Cl", "2i", 0.2604, 0.9884, 0.7071]], "relaxed_in": "r²SCAN+U+rVV10 (U = 1 eV on V)", "starting_structure": "a calculated one from the Open Quantum Materials Database"}, "ground_state": {"method": "r²SCAN+U+rVV10", "program": "dft", "energy_above_hull_meV_per_atom": 38}, "notes_on_the_results": {"notes": ["By their coarse meshes of k-points, the list's energies can be several meV off.", "The crystal's relaxation began in space group Cmcm with 8 atoms in the primitive cell, and didn't keep that symmetry.", "Spins are opposed in all of the V1–V2 pairs at 3.00 Å.", "This is the lowest state found from 14 collinear starts. The list's distances and energies, per V, are from rougher runs with fewer k-points, on the structure relaxed from parallel spins. With the two compared states relaxed and with the full k-points, this state lies 54 meV per V below parallel spins. The list leaves out further states, from +0.5 up.", "The electrons with a U may settle in several states, and this is the lowest that a search found in this cell. The orbitals with a U have less symmetry than the starting structure, and the atoms were free to follow. A run that starts from free atoms' orbitals, with high parallel spins, ends instead in another insulating state. That lies 7 meV per atom above the lowest state that a search of the orbitals finds, with both on a starting guess that a learned potential had relaxed and DFT hadn't."]}}